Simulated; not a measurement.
{"formula": "LaCo2Ni3", "space_group": "Pmma", "property": "magnetic ground state among collinear orders", "method": {"name": "r²SCAN", "program": "dft", "known_error": "On metals of V to Ni other than oxides and halides in our tests, it told rightly whether a magnet has a net moment or is an antiferromagnet in 82 of 96, made strong magnets' net moments 14% too large on average, and gave moments to 13 of 22 that have no magnetic order. Its competing phases and elements may have used any of our builds. Put on one zero, their energies agreed within 0.13 meV per atom in nine of ten, but about one magnetic run in fifty ended in another state."}, "notes": ["The moments are spins alone, and a site's is that within a sphere whose radius is about 0.4 of its atom's shortest bond.", "A label such as Ni1 counts that element's sites, in the structure's order.", "Moments that are too large can reverse the polarisation's sign, as they do in iron.", "r²SCAN puts the magnetic metals Cr, Fe and Co too low in energy beside many of their compounds, so one that has been made can seem unstable, most of all where that element is among its competing phases.", "In our tests r²SCAN made most magnetic metals' net moments too large, a few by over half. A weak moment can be several times too large, and even a large one may not be real."], "caution": "Some of these results are doubtful; see the notes after them.", "structure": {"cell": {"a": 8.65, "b": 3.959, "c": 5.039}, "sites": [["La", "2e", 0.25, 0, 0.2114], ["Co", "4i", 0.087, 0, 0.7062], ["Ni", "2b", 0, 0.5, 0], ["Ni", "2d", 0, 0.5, 0.5], ["Ni", "2f", 0.25, 0.5, 0.7409]], "relaxed_in": "r²SCAN", "starting_structure": "a calculated one from the Alexandria database"}, "values": {"magnetic_order": "ferromagnetic", "kind_of_order_is_decided_in_this_method": true, "net_moment_μB_per_formula_unit": 4.25, "magnetisation_T": 0.57, "site_moments_μB": {"La": -0.16, "Co": 1.74, "Ni1": 0.4, "Ni2": 0.6, "Ni3": 0.61}, "spin_polarisation_at_fermi_level_percent": -47, "list_of_orders_from_another_structure_or_filling": [{"order": "parallel spins", "energy_meV_per_magnetic_atom": 0}, {"order": "spins opposed in 1/3 of the Co–Co pairs at 2.86 Å, none at 3.97 Å and all of the Ni–Ni pairs at 4.29 Å (0.5 μB on only 2/3 of the Ni)", "energy_meV_per_magnetic_atom": 17.7}, {"order": "spins opposed in 1/3 of the Co–Co pairs at 2.86 Å, none at 3.97 Å and 2/3 of the Ni–Ni pairs at 4.29 Å (0.5 μB on only 2/3 of the Ni)", "energy_meV_per_magnetic_atom": 18.9}]}, "ground_state": {"method": "r²SCAN", "program": "dft", "energy_above_hull_meV_per_atom": 93}, "notes_on_the_results": {"notes": ["By their coarse meshes of k-points, the list's energies can be several meV off.", "The runs in the list of orders had another structure, spin state or filling of the orbitals than the ground state, so their energies don't measure the coupling of its spins.", "The polarisation is averaged over about 0.1 eV, and is negative since it favours the minority spin.", "The crystal's relaxation began in space group P6/mmm with 6 atoms in the primitive cell, and didn't keep that symmetry.", "Another structure of this formula, one built by analogy with a form of LaNi₃Rh₂, in space group Cmmm, lies 42 meV per atom below the crystal.", "This is the lowest state found from 11 collinear starts. The list's distances and energies, per magnetic atom, are from rougher runs with fewer k-points, on the structure to which parallel spins first relaxed. With the two compared states relaxed and with the full k-points, the best other state of short period lies 27 meV per magnetic atom higher. An order that turns over less often, as with two layers up and two down, or unevenly, as with one spin in four, lies closer to parallel spins, at +23 meV per magnetic atom with the full k-points, but isn't counted as the best other state. The list leaves out further states, from +52 up. The atoms that count as magnetic here are all of the Co and 2/3 of the Ni.", "Parallel spins gain 50 meV per magnetic atom by a distortion that changes the crystal's symmetry, to which an opposed order led, and the comparison allows for that."]}}